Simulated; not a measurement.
{"formula": "NaTl2UI8", "space_group": "P2/m", "property": "altermagnetism and spin splitting", "method": {"name": "r²SCAN+U (U = 1 eV on uranium)", "program": "dft", "known_error": "Its classing of a given order agreed with a second analysis for all 137 antiferromagnets in our tests, so it is as sure as the calculated order and structure."}, "notes": ["In the calculated order, spins are opposed in all of the U–U pairs at 7.30 Å and in none at 8.16 Å. The real crystal's pattern can be another.", "The values leave out spin–orbit coupling.", "The remaining notes are on the crystal's structure and ground state.", "The moments on uranium are the spins alone, without the orbital moment, which opposes the spin and is usually as large or larger. The real moments on uranium, and their order, may be quite different, or they may vanish.", "In our tests on UO₂, CeO₂ and CeF₃, the gap in r²SCAN+U was about 1 to 3 eV too narrow (against the measured gaps in Chen and Kaltsoyannis, J. Phys. Chem. C 126, 11426, 2022; Lukens et al., Chemical Science, 2023; and Itoh et al., Journal of Luminescence, 2009).", "r²SCAN+U can choose the wrong magnetic order, or give one to a crystal that really has none."], "caution": "The crystal's structure or ground state is in some doubt; see the notes after the results.", "values": {"is_altermagnet": false, "largest_spin_moment_within_a_sphere_μB": 1.67}, "structure": {"cell": {"a": 7.3, "b": 9.456, "c": 8.165, "beta": 90.64}, "sites": [["Na", "1a", 0, 0, 0], ["Tl", "2l", 0.5, 0.2363, 0.5], ["U", "1b", 0, 0.5, 0], ["I", "2m", 0.2536, 0, 0.3132], ["I", "2n", 0.2064, 0.5, 0.3095], ["I", "4o", 0.2427, 0.2774, 0.8687]], "relaxed_in": "r²SCAN+U (U = 1 eV on uranium)", "starting_structure": "a calculated one from the Alexandria database"}, "ground_state": {"method": "r²SCAN+U", "program": "dft", "energy_above_hull_meV_per_atom": 88, "magnetic_order": "antiferromagnetic"}, "notes_on_the_results": {"notes": ["It isn't an altermagnet, since a translation takes one spin's atoms to the other's, which makes the two spins' bands the same at every k-point. None of the orders that were searched is one.", "The remaining notes are on the crystal's structure and ground state.", "The ground state's band edges weren't searched for again with spin–orbit coupling, so its gap with that may be too wide."]}}